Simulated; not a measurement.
{"formula": "CuRhF6", "space_group": "P-31c", "property": "relaxed structure and formation energy", "method": {"name": "r²SCAN", "program": "dft", "known_error": "On oxides and halides in our tests, it missed measured formation enthalpies by 0.07 eV per atom and volumes by 1% on average. Its competing phases and elements may have used any of our builds. Put on one zero, their energies agreed within 0.13 meV per atom in nine of ten, but about one magnetic run in fifty ended in another state."}, "notes": ["A learned potential took the relaxation's first steps, and DFT finished it. No distortion of lower symmetry was looked for, except any that an order of spins or orbitals brings, so the crystal may be unstable against one.", "The hull is built from a list of measured and predicted phases of these elements, in the same method. Most of those were relaxed by a learned potential and then loosely by DFT, which in a few left the potential's cell as it was.", "In our tests the cohesive energies of 22 transition metals missed by 0.4 eV per atom on average, and a compound carries its elements' errors in proportion.", "The formation energy is relative to fcc Cu, fcc Rh and F₂ molecules.", "The calculation leaves out spin–orbit coupling, which is strong on Rh, and can change or remove the moments, and with them the order and any gap.", "r²SCAN can choose the wrong magnetic order, or give one to a crystal that really has none."], "caution": "Some of these results are doubtful; see the notes after them.", "structure": {"cell": {"a": 4.794, "c": 9.015}, "sites": [["Cu", "2c", "1/3", "2/3", 0.25], ["Rh", "2b", 0, 0, 0], ["F", "12i", 0.0075, 0.3353, 0.1245]], "relaxed_in": "r²SCAN", "before_relaxation": {"source": "a calculated one from the Alexandria database", "space_group": "P-31c", "cell": {"a": 4.921, "c": 9.227}, "sites": [["Cu", "2c", "1/3", "2/3", 0.25], ["Rh", "2b", 0, 0, 0], ["F", "12i", 0.0081, 0.3298, 0.1226]]}}, "values": {"formation_energy_eV_per_atom": -1.776, "energy_above_hull_meV_per_atom": 9, "cohesive_energy_eV_per_atom": 3.6, "band_gap_eV": 0.28, "gap_is_direct": false, "least_direct_gap_eV": 0.3, "density_g_per_cm3": 5.19, "volume_Å3_per_atom": 11.22, "magnetic_order": "ferromagnetic", "kind_of_order_is_decided_in_this_method": true, "net_moment_μB_per_formula_unit": 2.0, "dimensions_of_bonding": 3, "is_polar": false, "nearest_neighbours_Å": {"Cu–F": 1.94, "Rh–F": 1.95}, "neighbours": {"Cu": "6 F at 1.94 Å [CuF₆ octahedron]", "Rh": "6 F at 1.95 Å [RhF₆ octahedron]", "F": "1 Cu at 1.94 Å and 1 Rh at 1.95 Å (Cu–F–Rh 133°)"}, "shortest_distances_of_other_pairs_Å": {"Cu–Rh": 3.57}, "lowest_mixture_of_other_formulas": [{"formula": "CuF3", "space_group": "R-3c", "share_of_atoms": 0.5, "formation_energy_eV_per_atom": -1.662, "structure_is_from": "our own calculations"}, {"formula": "RhF3", "space_group": "R-3c", "share_of_atoms": 0.5, "formation_energy_eV_per_atom": -1.811, "structure_is_from": "the Materials Project"}], "energy_above_that_mixture_meV_per_atom": -39}, "notes_on_the_results": {"notes": ["Through its 6 F, Cu shares corners with 6 Rh. Through its 6 F, Rh shares corners with 6 Cu.", "The crystal lies 9 meV per atom above another structure of this formula, one from OQMD in space group R-3. That structure has a formation energy of −1.784 eV per atom and 11.4 Å³ per atom, and is listed with 8 atoms in its primitive cell. On its own mesh of k-points, that structure's gap is 0.3 eV in r²SCAN (a full calculation may find another magnetic order, and a gap that differs by about 1 eV).", "The band gap is indirect, from M to a point near k = (0.2, 0.2, 0.37). Both edges of the gap belong to the minority spin. The least direct gap within one spin lies at M. Here k is in the reciprocal axes of the conventional cell.", "Without a U, the gap in r²SCAN of a compound with moments on an open d shell can be several times too narrow."]}, "run_times": {"relaxation_and_ground_state": ["The learned potential PET-MAD, first guess at the structure, which DFT may not use (16 atoms): 16 s on 4 vCPUs (AMD EPYC).", "r²SCAN single point, 6 runs (16 atoms): from 6 s (75 k-points, light settings) to 13 s (75 k-points, spin-polarised, light settings) on 4 vCPUs (AMD EPYC), summing to 65 s.", "r²SCAN single point, 7 runs (spin-polarised): from 10 s (16 atoms, 256 k-points) to 24 s (32 atoms, 128 k-points) on 16 vCPUs (AMD EPYC), summing to 1.8 min.", "r²SCAN relaxation, 3 runs (spin-polarised): from 19 s (16 atoms, 144 k-points, 7 steps) to 23 s (32 atoms, 54 k-points, 5 steps) on 16 vCPUs (AMD EPYC), summing to 65 s.", "r²SCAN single point (16 atoms, 75 k-points, spin-polarised, light settings): 18 s on 4 vCPUs (AMD EPYC).", "r²SCAN single point with band energies, 3 runs (16 atoms, 256 k-points, spin-polarised): from 16 s (bands at 57 k-points) to 17 s (bands at 100 k-points) on 16 vCPUs (AMD EPYC), summing to 49 s.", "Together these used 66 vCPU-minutes."]}}